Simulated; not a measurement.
{"formula": "Sc3CuIn2", "space_group": "P4/mmm", "property": "magnetic ordering temperature, exchange couplings and magnons", "method": {"name": "r²SCAN linear response, with a classical Monte Carlo", "program": "The DFT code and UppASD 6.0.2"}, "notes": ["The spins are turned slightly, with all the electrons free to relax, and the energy is mapped on E = −Σ J e·e over pairs of unit vectors, so a positive J favours parallel spins.", "The Curie–Weiss temperature is much rougher than an ordering temperature, and can have the wrong sign where couplings compete.", "A coupling's neighbours are the number of such pairs that an atom of its first site has, on average.", "An element's sites are numbered as they come in the structure.", "The remaining notes are on the crystal's structure and ground state.", "r²SCAN can give a metal moments that are too large, or that the real one lacks, and can choose the wrong order."], "caution": "Some of these results are doubtful; see the notes after them.", "values": {"neel_temperature_K": 148, "mean_field_temperature_K": 271, "curie_weiss_temperature_K": 250, "model_keeps_the_order": true, "magnon_bandwidth_meV": 709, "fastest_magnon_speed_km_per_s": 21, "mean_spins_with_what_they_induce_μB": {"Sc1": 0.46}, "chief_couplings": [{"pair": "Sc1–Sc1", "distance_Å": 3.29, "neighbours": 4, "spins": "parallel", "J_meV": 20.0}, {"pair": "Sc1–Sc1", "distance_Å": 4.66, "neighbours": 4, "spins": "parallel", "J_meV": -6.2}, {"pair": "Sc1–Sc1", "distance_Å": 6.58, "neighbours": 4, "spins": "parallel", "J_meV": 4.5}, {"pair": "Sc1–Sc1", "distance_Å": 7.36, "neighbours": 8, "spins": "parallel", "J_meV": -0.5}, {"pair": "Sc1–Sc1", "distance_Å": 11.38, "neighbours": 2, "spins": "opposed", "J_meV": -1.1}]}, "structure": {"cell": {"a": 3.292, "c": 11.38}, "sites": [["Sc", "1a", 0, 0, 0], ["Sc", "2g", 0, 0, 0.363], ["Cu", "1d", 0.5, 0.5, 0.5], ["In", "2h", 0.5, 0.5, 0.1822]], "relaxed_in": "r²SCAN", "starting_structure": "a calculated one from the Alexandria database"}, "ground_state": {"method": "r²SCAN", "program": "dft", "energy_above_hull_meV_per_atom": 22, "magnetic_order": "antiferromagnetic"}, "notes_on_the_results": {"notes": ["In this calculation it is a metal.", "All of one atom's couplings add up to: Sc1 +70.2 meV. In such a sum each counts as positive where it favours this order. The model fades them out between 12 and 24 Å, and each sum is of the faded ones, though the chief couplings are given whole. In the model, parallel spins lie 2.8 meV per spin above this order, with the structure held.", "In the model this order is stable against every small turn, so no spiral, canting or other order lies lower.", "Moments this small change their size as they turn, which the model leaves out, so the temperatures may be wrong by a factor of two or more. Couplings that oppose this order cancel 35% of those that favour it. The Monte Carlo's figure is sensitive to errors in that share.", "The magnons are from linear spin-wave theory without anisotropy. The higher magnons would be broadened by the electrons' spin flips. The model holds these small moments at a fixed size, so its magnons may be far off.", "The response is on a k-mesh of 675 points, with a smearing of 0.1 eV.", "A metal's distant couplings converge slowly. In our test on 142 metals of up to 16 atoms, by the force theorem, a k-mesh 1.5 times as fine, with the couplings faded out by 36 Å, changed the mean-field temperature by a median 1%. It changed those stiffnesses and magnon speeds that we would give as values by a median 3%, and one in ten by over 14%, and it reversed the order's stability against small turns in 9 of the metals."]}, "run_times": {"this_property": ["r²SCAN single point (12 atoms, 64 k-points, spin-polarised, light settings): 20 s on 4 vCPUs (AMD EPYC).", "r²SCAN single point with exchange couplings (12 atoms, 675 k-points, spin-polarised): 9.2 min on 16 vCPUs (Intel Xeon).", "UppASD, classical Heisenberg Monte Carlo temperature scan with the model's ground state and spin waves (2 spins and 492 couplings per cell, supercells of some thousands of spins): 9.5 min on 2 vCPUs (AMD EPYC).", "Together these used 2.8 vCPU-hours."]}}